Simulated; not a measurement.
{"formula": "NaCl", "space_group": "Fm-3m", "property": "the gap and the moments in HISS, a hybrid with two range separations", "method": {"name": "a middle-range hybrid, starting from the crystal as relaxed in r²SCAN", "program": "dft", "run_in": "HISS", "in_general": "HISS has exact exchange only at middle range (Lucero et al., 2012). Spin–orbit coupling and zero-point motion are left out. Allowing for those, in our tests it usually beat HSE06 in main-group semiconductors above 1.5 eV (tetrahedral ones mostly within 0.3), copper and silver halides, and wide-gap ionic crystals, though there it stays too narrow. Narrower gaps were too wide, and transition-metal oxides' by up to 3 eV. The DFT code gives the levels and the moments, and our own scripts find the band edges among them.", "caveats": ["The authors of HISS fitted its three parameters partly to the band gaps of a small set of solids, and this crystal may have been among them."]}, "notes": ["The DFT code calculated the crystal as relaxed in r²SCAN, with no atom moved, in HISS, which has exact exchange only at middle range, on PBE: at most 36%, where two electrons are 0.8 Å apart, and none where they meet or are far apart."], "values": {"band_gap_by_HISS_in_eV": 7.29, "excess_of_the_least_direct_gap_over_the_band_gap_by_HISS_in_eV": 0}, "structure": {"cell": {"a": 5.606}, "sites": [["Na", "4a", 0, 0, 0], ["Cl", "4b", 0.5, 0.5, 0.5]], "relaxed_in": "r²SCAN", "starting_structure": "a measured one from the Crystallography Open Database"}, "notes_on_the_results": {"notes": ["Band gap (HISS): 7.29 eV, direct, at Γ. r²SCAN's own gap is 5.97 eV, and direct."]}, "run_times": {"this_calculation": ["HISS single point with band energies (2 atoms, 5×5×5 k-mesh, bands at 1 k-point): 7 s on 16 vCPUs (AMD EPYC)."]}}